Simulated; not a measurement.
{"formula": "MgAs2", "space_group": "I4_122", "property": "doping limits", "method": {"name": "r²SCAN supercells of the charged native defects, at one k-point, corrected for their size, and set against HSE06's band edges", "program": "VASP 6.6.1, with our DFT code for the band edges and the permittivity, and pydefect 0.10.1 for the correction", "known_error": "Where two crystals' limits differed by 0.75 eV or more, the one with the lower value had reached the higher measured carrier density in 26 of 26 p-type pairs, mostly against three oxides, and 36 of 47 n-type ones, and in wide gaps the limits can be too hopeful by 0.7 eV or more."}, "notes": ["A limit is the Fermi level at which the first of these native defects costs nothing, and says nothing of whether a dopant dissolves or is shallow.", "The remaining notes are on the crystal's structure and ground state.", "The gap in r²SCAN is typically 20 to 30% too narrow, by our tests."], "caution": "Some of these results are doubtful; see the notes after them.", "values": {"host_band_gap_eV": 1.49, "p_type_limit_above_valence_band_eV": 0.14, "n_type_limit_below_conduction_band_eV": -0.27, "growth_for_these_limits": "the only one that competing phases leave"}, "structure": {"cell": {"a": 7.945, "c": 4.602}, "sites": [["Mg", "4a", 0, 0, 0], ["As", "8f", 0.4432, 0.25, 0.125]], "relaxed_in": "r²SCAN", "starting_structure": "a calculated one from the Alexandria database"}, "ground_state": {"method": "r²SCAN", "program": "our DFT code", "energy_above_hull_meV_per_atom": 46, "magnetic_order": "none"}, "notes_on_the_results": {"notes": ["The limits are from vacancies of Mg and As; interstitial Mg and As; the antisites Mg on As and As on Mg. Net charges are in brackets, with any spin. The elements' usual charges are no guide here, so each is taken with its electrons paired at growing charges of both signs, up to one that is too great for it, and beyond 4 only as far as its ions' full charges lead. One that involves only Mg keeps its usual charge, though. Unpaired electrons are tried where one of those states has a level for them. A listed state needn't be the defect's stable one anywhere in the gap, and at a high charge may include carriers that the host traps beside it. A defect that rebuilds its bonds in a way that wasn't calculated may cost less, which would make a limit too hopeful. The supercell has 48 atoms, and its images lie 11.2 Å apart. There, at one mean-value k-point, away from Γ, VASP relaxed 68 defect structures with PBEsol, and then, with r²SCAN, each defect's best at each charge that it held. A relaxation stops, often at its first step in the second functional, once it is predicted to gain under 4 meV more in the first or 8 meV in the second, and that gain is counted. One that runs out of steps may have up to 50 meV left. The size correction (after Kumagai and Oba) uses a static permittivity of 12.4 to 14.0 by axis.", "Aligned by the mean electrostatic potential, HSE06's valence-band top lies 0.24 eV below r²SCAN's, and its conduction-band bottom 0.08 eV above r²SCAN's, whose gap is 1.17 eV with the supercell's settings. The chemical potentials are bounded by the crystal's competing phases, calculated in our DFT code with r²SCAN at 0 K. Any lower form of its own formula is ignored. These energies put the crystal 46 meV per atom above its competing phases of other formulas, so it is taken as level with them, which narrows the chemical potentials' range or fixes them.", "p-type limit: 0.14 eV, counted from the valence-band top into the gap. With the Fermi level there, interstitial Mg (2+) costs nothing. By HSE06's edges that is too near the edge to tell whether p-type doping is hindered. This is with chemical potentials, counted from the elements at 0 K, of −1.28 eV for Mg and −0.06 eV for As, in equilibrium with solid Mg₃As₂ from the Materials Project and solid MgAs₄ from the Materials Project.", "In that growth, with the Fermi level at the valence-band top, the formation energies, in the order in which the donors would pin it, are −0.28 eV for interstitial Mg (2+), 0.53 eV for As on Mg (3+), 0.46 eV for As on Mg (2+, spin 1/2), 0.75 eV for interstitial As (3+), 1.44 eV for interstitial As (4+, spin 1/2), 0.73 eV for interstitial As (2+, spin 1/2), 1.49 eV for Mg on As (3+), 3.75 eV for Mg on As (5+), 0.75 eV for As on Mg (+), 0.76 eV for interstitial As (+), 1.62 eV for the As vacancy (2+, spin 1/2), 0.99 eV for the As vacancy (+), 1.09 eV for interstitial Mg (+, spin 1/2), 2.20 eV for Mg on As (2+, spin 1/2) and 1.77 eV for Mg on As (+). Where a defect costs more at a greater charge, by these energies it never takes that charge with the Fermi level in the gap. Interstitial Mg (2+) has 5 As at 2.73 to 2.97 Å and 2 Mg at 3.11 Å.", "n-type limit: −0.27 eV, counted from the conduction-band bottom into the gap, and so inside the band. Only with the Fermi level there would the Mg vacancy (2−) cost nothing. By HSE06's edges that is too near the edge to tell whether n-type doping is hindered. This is in the same growth.", "In that growth, with the Fermi level at the conduction-band bottom, the formation energies, in the order in which the acceptors would pin it, are 0.53 eV for the Mg vacancy (2−), 2.53 eV for As on Mg (3−), 1.74 eV for As on Mg (2−, spin 1/2), 2.61 eV for the As vacancy (3−), 2.47 eV for the As vacancy (2−, spin 1/2), 1.30 eV for the Mg vacancy (−, spin 1/2), 1.48 eV for interstitial As (−), 4.44 eV for interstitial As (3−), 4.63 eV for Mg on As (3−), 1.67 eV for the As vacancy (−), 1.72 eV for As on Mg (−), 3.69 eV for Mg on As (2−, spin 1/2), 3.91 eV for interstitial As (2−, spin 1/2) and 3.18 eV for Mg on As (−, spin 1). Where a defect costs more at a greater charge, by these energies it never takes that charge with the Fermi level in the gap. Around the Mg vacancy (2−), its 4 nearest As (at first 2.67 Å away) move about 0.05 Å inwards.", "The As vacancy (3+) and Mg on As (4+) are left out, since each doesn't hold that charge here, and takes electrons from the valence band or from distant atoms. As on Mg (5−) and As on Mg (4−) are left out, since each doesn't hold that charge here, and gives electrons to the conduction band or to distant atoms. Whether a defect holds a charge was tested only in PBEsol or r²SCAN, so a state that is left out might be held with the Fermi level between r²SCAN's band edge and HSE06's. Both limits lie beyond r²SCAN's own band edges, so such a state could pin the Fermi level sooner. A hole or an electron in a wide orbital that is made of a band's own states is taken to move with that band's edge from r²SCAN to HSE06. The formation energies above include that change, which is 0.24 eV for the As vacancy (2+, spin 1/2), 0.08 eV for interstitial Mg (+, spin 1/2), 0.48 eV for Mg on As (5+), 0.08 eV for the As vacancy (2−, spin 1/2) and 0.16 eV for Mg on As (3−).", "The remaining notes are on the crystal's structure and ground state.", "Only estimates put some other structures of this formula higher, so one may still be lower. They rest on stored DFT results in our DFT code's r²SCAN+rVV10, shifted by a fit to the scale of our DFT code's r²SCAN. Only the shift depends on structures that a learned potential relaxed."]}, "run_times": {"this_property": ["Our DFT code, r²SCAN single point (6 atoms, 81 k-points): 4 s on 4 vCPUs (AMD EPYC 9R45).", "Our DFT code, HSE06 single point with band energies (6 atoms, 6×6×6 k-mesh, bands at 2 k-points): 69 s on 16 vCPUs (Intel Xeon).", "Our DFT code, r²SCAN single point with band energies (6 atoms, 192 k-points, bands at 4 k-points): 9 s on 4 vCPUs (Intel Xeon 6975P-C).", "Our DFT code, r²SCAN DFPT Γ-point phonons, permittivity and Born charges with their ground state (6 atoms, 160 k-points, 640-point k-mesh for the density and further k-points of its own for the field's response): 35 s on 16 vCPUs (AMD EPYC).", "pydefect, finite-size charge corrections, 98 runs: 2 to 4 s each on 4 vCPUs, summing to 3.7 min.", "Its runs, timed or not, include those on the perfect crystal, and any on an element, but not those behind its hull of competing phases."]}}